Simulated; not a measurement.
{"formula": "PdPt2Cu2", "space_group": "Cmmm", "property": "plasma frequency and Fermi velocity", "method": {"name": "r²SCAN", "program": "The DFT code and BoltzTraP2 26.3.1", "known_error": "In our tests on 28 metals, its plasma frequencies missed the measured ones by 13% in the median and were mostly too high, most of all in the magnets Fe and FeSn, at 1.7 and 2.6 times the measured."}, "notes": ["BoltzTraP2 interpolated the bands from 1296 irreducible k-points. The sums over the Fermi surface are at 300 K, without spin–orbit coupling. The plasma frequency is Drude's, unscreened. All electrons are taken to have one mean free path λ, which isn't calculated. Correlations that make electrons heavier are left out."], "values": {"plasma_frequency_eV": 6.42, "rms_fermi_velocity_1e5_m_per_s": 5.53, "resistivity_times_mean_free_path_1e-16_ohm_m2": 7.6, "lowest_plasma_frequency_eV": 4.8, "highest_plasma_frequency_eV": 7.47, "resistivity_times_mean_free_path_along_best_axis_1e-16_ohm_m2": 5.6, "resistivity_times_mean_free_path_along_worst_axis_1e-16_ohm_m2": 13.4}, "structure": {"cell": {"a": 2.716, "b": 18.957, "c": 2.725}, "sites": [["Pd", "2a", 0, 0, 0], ["Pt", "4i", 0, 0.1892, 0], ["Cu", "4j", 0, 0.4057, 0.5]], "relaxed_in": "r²SCAN", "starting_structure": "a calculated one from the Alexandria database"}, "ground_state": {"method": "r²SCAN", "program": "dft", "energy_above_hull_meV_per_atom": 92, "magnetic_order": "none"}, "notes_on_the_results": {"notes": ["The plasma frequency is 7.47 eV along c, 6.71 along a and 4.80 along b, with a root mean square of 6.42. On their own k-mesh, these sums have 0.72 states per eV and atom at the Fermi level.", "The resistivity times λ is 5.60 × 10⁻¹⁶ Ω m² along c, 7.06 along a and 13.4 along b, with a harmonic mean of 7.60."]}, "run_times": {"this_property": ["r²SCAN single point with band energies, 4 runs (5 atoms, 630 k-points): from 20 s (bands at 320 k-points) to 35 s (bands at 507 k-points) on 4 vCPUs, summing to 1.9 min.", "r²SCAN single point with band energies (5 atoms, 630 k-points, bands at 1,296 k-points): 8 s on 16 vCPUs (AMD EPYC).", "BoltzTraP2, band interpolation and Boltzmann transport, 3 runs (5 atoms, 9 bands): from 17 s (507 irreducible k-points) to 31 s (1,296 irreducible k-points) on 4 vCPUs (Intel Xeon), summing to 68 s.", "Together these used 14 vCPU-minutes."]}}